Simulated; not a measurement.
{"formula": "HfNiAs", "space_group": "Pnma", "property": "plasma frequency and Fermi velocity", "method": {"name": "r²SCAN", "program": "The DFT code and BoltzTraP2 26.3.1", "known_error": "In our tests on 28 metals, its plasma frequencies missed the measured ones by 13% in the median and were mostly too high, most of all in the magnets Fe and FeSn, at 1.7 and 2.6 times the measured."}, "notes": ["BoltzTraP2 interpolated the bands from 1316 irreducible k-points. The sums over the Fermi surface are at 300 K, without spin–orbit coupling. The plasma frequency is Drude's, unscreened. All electrons are taken to have one mean free path λ, which isn't calculated. Correlations that make electrons heavier are left out."], "values": {"plasma_frequency_eV": 2.87, "rms_fermi_velocity_1e5_m_per_s": 3.31, "resistivity_times_mean_free_path_1e-16_ohm_m2": 20.5, "lowest_plasma_frequency_eV": 2.5, "highest_plasma_frequency_eV": 3.41, "resistivity_times_mean_free_path_along_best_axis_1e-16_ohm_m2": 14.5, "resistivity_times_mean_free_path_along_worst_axis_1e-16_ohm_m2": 26.4}, "structure": {"cell": {"a": 6.418, "b": 3.838, "c": 7.278}, "sites": [["Hf", "4c", 0.0139, 0.25, 0.1855], ["Ni", "4c", 0.1656, 0.25, 0.5752], ["As", "4c", 0.2828, 0.25, 0.8928]], "relaxed_in": "r²SCAN", "starting_structure": "a calculated one from the Materials Project"}, "ground_state": {"method": "r²SCAN", "program": "dft", "energy_above_hull_meV_per_atom": 23, "magnetic_order": "none"}, "notes_on_the_results": {"notes": ["The plasma frequency is 3.41 eV along a, 2.62 along c and 2.50 along b, with a root mean square of 2.87. On their own k-mesh, these sums have 0.43 states per eV and atom at the Fermi level.", "The resistivity times λ is 14.5 × 10⁻¹⁶ Ω m² along a, 25.1 along c and 26.4 along b, with a harmonic mean of 20.5.", "The remaining notes are on the crystal's structure and ground state.", "The crystal lies 23 meV per atom above another structure of this formula, one from Alexandria in space group P6_3/mmc."]}, "run_times": {"this_property": ["r²SCAN single point with band energies, 7 runs (12 atoms, 240 k-points): from 13 s (bands at 84 k-points) to 55 s (bands at 1,316 k-points) on 16 vCPUs (AMD EPYC), summing to 3.6 min.", "BoltzTraP2, band interpolation and Boltzmann transport, 4 runs (12 atoms): from 3 s (4 bands, 84 irreducible k-points) to 10 s (5 bands, 1,316 irreducible k-points) on 4 vCPUs (AMD EPYC), summing to 20 s.", "Together these used 58 vCPU-minutes."]}}